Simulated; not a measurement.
{"formula": "Cs3NiCl7", "space_group": "P4/mbm", "property": "electric field gradients and quadrupole couplings", "method": {"name": "r²SCAN+U+rVV10 (U = 2.4 eV on Ni)", "program": "our DFT code", "known_error": "In our tests on 74 crystals, none a known magnet or with a U, 83 quadrupole couplings lay typically 10% from the measured ones, but small ones can be far off, and in four salts with nearly degenerate d orbitals Fe's Mössbauer splittings were mostly 1.6 to 3 times too large."}, "notes": ["The gradients are for atoms at rest. Vzz is the tensor's principal value of largest size. A coupling is the size of eQVzz/h, for the isotope's tabulated quadrupole moment Q (Stone, IAEA, INDC(NDS)-0833, 2021). A site's number counts its element's sites in the structure's order.", "The gradient at Ni is less sure than the known error says. In our repeats of gradients over 0.3 × 10²¹ V/m² that passed our other checks, our DFT code's and VASP's sizes differed by over a quarter at 17 of 48 sites of Ni and 12 of 44 of Ir, against 4% of all others.", "The remaining notes are on the crystal's structure and ground state.", "In a compound of low-spin Fe, Co or Ni without moments, the gap in r²SCAN+U+rVV10 can be too wide as well as too narrow."], "structure": {"cell": {"a": 9.629, "c": 7.104}, "sites": [["Cs", "2a", 0, 0, 0], ["Cs", "4h", 0.1803, 0.6803, 0.5], ["Ni", "2d", 0, 0.5, 0], ["Cl", "2b", 0, 0, 0.5], ["Cl", "4g", 0.1638, 0.6638, 0], ["Cl", "8k", 0.3842, 0.8842, 0.2211]], "relaxed_in": "r²SCAN+U+rVV10 (U = 2.4 eV on Ni)", "starting_structure": "a calculated one from the Alexandria database"}, "values": {"sites": {"Cs1": {"Vzz_1e21_V_per_m2": -3.16, "asymmetry": 0.0, "isotope": "133Cs", "quadrupole_coupling_size_MHz": 0.262, "highest_NQR_line_MHz": 0.056}, "Cs2": {"Vzz_1e21_V_per_m2": 3.38, "asymmetry": 0.79, "isotope": "133Cs", "quadrupole_coupling_size_MHz": 0.28, "highest_NQR_line_MHz": 0.056}, "Ni": {"Vzz_1e21_V_per_m2": -2.52, "asymmetry": 0.04, "isotope": "61Ni", "quadrupole_coupling_size_MHz": 9.87, "highest_NQR_line_MHz": 4.94}, "Cl1": {"Vzz_1e21_V_per_m2": 0.098, "asymmetry": 0.0, "Vzz_axis": "along c (towards a neighbouring Cs)", "isotope": "35Cl", "quadrupole_coupling_size_MHz": 0.193, "highest_NQR_line_MHz": 0.096}, "Cl2": {"Vzz_1e21_V_per_m2": 27.4, "asymmetry": 0.0, "Vzz_axis": "at right angles to c (towards a neighbouring Ni)", "isotope": "35Cl", "quadrupole_coupling_size_MHz": 54.1, "highest_NQR_line_MHz": 27.0}, "Cl3": {"Vzz_1e21_V_per_m2": 26.9, "asymmetry": 0.01, "Vzz_axis": "towards a neighbouring Ni", "isotope": "35Cl", "quadrupole_coupling_size_MHz": 53.2, "highest_NQR_line_MHz": 26.6}}}, "ground_state": {"method": "r²SCAN+U+rVV10", "program": "our DFT code", "energy_above_hull_meV_per_atom": 97, "magnetic_order": "none"}, "notes_on_the_results": {"notes": ["By Löwdin's projections, Cl1's p orbital along the axis of Vzz holds 1.84 electrons, and the two across it 1.84 each on average; Cl2's p orbital along the axis of Vzz holds 1.50 electrons, and the two across it 1.90 each on average; Cl3's p orbital along the axis of Vzz holds 1.51 electrons, and the two across it 1.91 each on average. These counts move charge from anions to cations, so they compare only between sites with like neighbours, and to about 0.03 electron. In our tests such counts followed large changes of a gradient, but not always those of about 10%."]}, "run_times": {"this_property": ["Our DFT code, r²SCAN+U+rVV10 single point with electric field gradients (22 atoms, 72 k-points): 24 s on 16 vCPUs (Intel Xeon).", "Our DFT code, r²SCAN+U+rVV10 single point (22 atoms, 72 k-points): 13 s on 16 vCPUs (AMD EPYC).", "Together these used 9.9 vCPU-minutes."]}}